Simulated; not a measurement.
{"formula": "Hf2Fe3Sn", "space_group": "P6_3/mmc", "property": "orbital make-up of the electronic states", "method": {"name": "r²SCAN, with Löwdin's projections of the states", "program": "our DFT code", "known_error": "In our tests on 61 crystals, our DFT code and VASP agreed within 0.05 eV on a centre and 1 point on a share nine times in ten, but another choice of orbitals often changes a share by 10 to 60% of itself, and typically moves a centre by 0.1 eV, or by 0.3 for an early metal's d and 0.7 for a metal's p."}, "notes": ["Our DFT code projects the states on free atoms' orbitals, made orthogonal by Löwdin's method, and our own script averages over energy, so counts and shares are approximate.", "A shell's centre is the mean energy of the middle 80% of its filled states, over all its element's atoms, and its marks are the means around their 10% and 90% points. Its count includes its share of the bonds, so a formally empty shell has one too.", "Energies are from the Fermi level, and states are counted down to −12 eV, or −17 for Hf 5d, Sn 5s and Sn 5p. A shell may have gaps between its marks, so its centre is a mean and needn't be a level. Weight in a distant band can pull a mark far out, and the centre too.", "Densities of states are of both spins, and are converged to about 5%, except beside narrow peaks and in dips. Those at the Fermi level are averaged over about 0.1 eV, so beside a steep edge they take in its tail.", "The rest of the states lies in shells that aren't named, such as most elements' outer s, or in no orbital, as between the atoms. Most metals' empty p shells aren't projected on, so their neighbours' counts and shares take in part of that weight.", "These states are calculated without spin–orbit coupling, which would split Hf 5d and Sn 5p.", "The remaining notes are on the crystal's structure and ground state.", "r²SCAN puts the magnetic metals Cr, Fe and Co too low in energy beside many of their compounds, so one that has been made can seem unstable, most of all where that element is among its competing phases.", "r²SCAN can give a metal moments that are too large, or that the real one lacks, and can choose the wrong order."], "caution": "The crystal's structure or ground state is in some doubt; see the notes after the results.", "structure": {"cell": {"a": 5.142, "c": 8.403}, "sites": [["Hf", "4f", "1/3", "2/3", 0.0659], ["Fe", "6h", 0.8216, 0.6432, 0.25], ["Sn", "2a", 0, 0, 0]], "relaxed_in": "r²SCAN", "starting_structure": "a calculated one from the Alexandria database"}, "values": {"filled_shells": {"Hf 5d": {"electrons_per_atom": 3.1, "centre_eV": -2.34, "lower_mark_eV": -5.3, "upper_mark_eV": -0.6}, "Fe 3d": {"electrons_per_atom": 6.8, "centre_eV": -2.54, "lower_mark_eV": -4.2, "upper_mark_eV": -0.9}, "Sn 5s": {"electrons_per_atom": 1.3, "centre_eV": -8.78, "lower_mark_eV": -10.0, "upper_mark_eV": -3.8}, "Sn 5p": {"electrons_per_atom": 3.2, "centre_eV": -3.81, "lower_mark_eV": -6.1, "upper_mark_eV": -1.2}}, "states_at_the_fermi_level_per_eV_per_atom": 0.5, "mean_states_per_eV_per_atom_in_ranges_from_the_fermi_level": {"−1.5 to 0 eV": 0.89, "−0.3 to 0 eV": 0.48, "0 to 0.3 eV": 0.78, "0 to 1.5 eV": 0.9}, "shares_at_the_fermi_level_percent": {"Hf 5d": 43, "Fe 3d": 41, "Sn 5p": 4, "the rest": 12}, "states_at_the_fermi_level_per_eV_per_atom_of_its_element": {"Hf 5d": 0.63, "Fe 3d": 0.41, "Sn 5s": 0.013, "Sn 5p": 0.11}}, "ground_state": {"method": "r²SCAN", "program": "our DFT code", "energy_above_hull_meV_per_atom": 36, "magnetic_order": "antiferromagnetic", "kind_of_order_is_decided_in_this_method": false}, "notes_on_the_results": {"notes": ["Within 1.5 eV of the Fermi level the density of states, per eV and atom and averaged over about 0.1 eV, is highest (1.66) at −1.30 eV. Within 1.5 eV of the Fermi level it is lowest (0.39) at −0.70 eV.", "The remaining notes are on the crystal's structure and ground state.", "The magnetic order is undecided, since the lowest states are too close to rank with confidence.", "In its magnetic order, a distortion shifts atoms by up to 0.01 Å, which is averaged out in the structure that is given."]}, "run_times": {"this_property": ["Our DFT code, r²SCAN single point with density of states (24 atoms, 192 k-points, 900-point k-mesh for the density of states, spin-polarised): 5.6 min on 16 vCPUs (Intel Xeon)."]}}